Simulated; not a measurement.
{"formula": "Mg2In12Sn5", "space_group": "C2/m", "property": "relaxed structure and formation energy", "method": {"name": "r²SCAN", "program": "dft", "known_error": "On alloys and other crystals with few anions or none in our tests, it missed measured formation enthalpies by 0.05 eV per atom and volumes by 1.5% on average. Its competing phases and elements may have used any of our builds. Put on one zero, their energies agreed within 0.13 meV per atom in nine of ten, but about one magnetic run in fifty ended in another state."}, "notes": ["DFT took every step of the relaxation. No distortion of lower symmetry was looked for, except any that an order of spins or orbitals brings, so the crystal may be unstable against one.", "The hull is built from a list of measured and predicted phases of these elements, in the same method. Most of those were relaxed by a learned potential and then loosely by DFT, which in a few left the potential's cell as it was.", "The states at the Fermi level are averaged over about 0.1 eV.", "A label such as In1 counts that element's sites, in the structure's order.", "The formation energy is relative to hcp Mg, tetragonal In and grey Sn.", "Our list of phases has no other structure of this formula, so none was compared.", "r²SCAN puts grey tin, the reference for Sn, about 0.1 eV per atom too far below white tin, the metal (against the real difference in Mehl et al., arXiv:2010.07168). So a metal's formation energy can be about 0.1 eV too high for each Sn atom, as our fit to measured intermetallics also finds, with a wide scatter. That changes its energy above the hull only where elemental Sn is a competing phase."], "caution": "Some of these results are doubtful; see the notes after them.", "values": {"formation_energy_eV_per_atom": 0.038, "energy_above_hull_meV_per_atom": 92, "cohesive_energy_eV_per_atom": 2.51, "band_gap_eV": 0.0, "states_at_fermi_level_per_eV_per_atom": 0.43, "unenhanced_sommerfeld_coefficient_mJ_per_K2_per_mol_of_atoms": 1.02, "density_g_per_cm3": 6.54, "volume_Å3_per_atom": 27.0, "magnetic_order": "none", "formation_energy_with_spin_orbit_eV_per_atom": 0.037, "band_gap_with_spin_orbit_eV": 0.0, "states_at_fermi_level_with_spin_orbit_per_eV_per_atom": 0.44, "dimensions_of_bonding": 3, "is_polar": false, "nearest_neighbours_Å": {"In–In": 2.99, "In–Sn": 3.0, "Mg–In": 3.01}, "neighbours": {"Mg": "8 In at 3.01 to 3.24 Å, 1 Mg at 3.48 Å and 2 Sn at 3.50 Å", "In1": "4 In (2 at 2.99 and 2 at 3.58 Å), 4 Sn at 3.00 to 3.70 Å and 2 Mg at 3.01 Å", "In2": "8 In (6 at 3.01 to 3.21 and 2 at 3.70 Å) and 2 Mg at 3.21 Å", "In3": "1 Mg at 3.02 Å, 5 In at 3.04 to 3.70 Å and 3 Sn (2 at 3.06 and 1 at 3.15 Å)", "In4": "5 In at 2.99 to 3.39 Å, 2 Sn at 3.03 and 3.17 Å and 1 Mg at 3.24 Å", "Sn1": "6 In (4 at 3.15 and 2 at 3.48 Å) and 4 Mg at 3.50 Å", "Sn2": "6 In (5 at 3.03 to 3.19 and 1 at 3.70 Å) and 2 Sn at 3.09 and 3.55 Å", "Sn3": "5 In (1 at 3.00, 2 at 3.06 and 2 at 3.17 Å) and 2 Sn at 3.09 and 3.55 Å"}, "lowest_mixture_of_other_formulas": [{"formula": "In", "space_group": "Cmce", "share_of_atoms": 0.632, "formation_energy_eV_per_atom": -0.019, "lies_below_the_elements_reference": true, "structure_is_by_analogy": true}, {"formula": "Sn", "share_of_atoms": 0.21}, {"formula": "Mg2Sn", "space_group": "Fm-3m", "share_of_atoms": 0.158, "formation_energy_eV_per_atom": -0.26, "structure_is_from": "the Materials Project"}], "energy_above_that_mixture_meV_per_atom": 92}, "structure": {"cell": {"a": 18.589, "b": 9.091, "c": 6.077, "beta": 92.52}, "sites": [["Mg", "4g", 0, 0.1912, 0], ["In", "4i", 0.1293, 0, 0.1027], ["In", "4i", 0.489, 0, 0.7436], ["In", "8j", 0.1074, 0.2523, 0.6517], ["In", "8j", 0.153, 0.3207, 0.1888], ["Sn", "2c", 0, 0, 0.5], ["Sn", "4i", 0.2163, 0, 0.6616], ["Sn", "4i", 0.288, 0, 0.213]], "relaxed_in": "r²SCAN", "before_relaxation": {"source": "a calculated one from the Alexandria database", "space_group": "C2/m", "cell": {"a": 18.461, "b": 10.641, "c": 5.492, "beta": 106.41}, "sites": [["Mg", "4g", 0, 0.2476, 0], ["In", "4i", 0.0966, 0, 0.0688], ["In", "4i", 0.4119, 0, 0.8418], ["In", "8j", 0.0915, 0.2687, 0.5945], ["In", "8j", 0.1971, 0.2539, 0.2029], ["Sn", "2c", 0, 0, 0.5], ["Sn", "4i", 0.1954, 0, 0.6439], ["Sn", "4i", 0.3001, 0, 0.228]]}}, "notes_on_the_results": {"notes": ["The values with spin–orbit coupling rest on a further run, with no atom moved. All the others leave it out. The coupling's change in the states at the Fermi level is only rough, above all near a band's edge, since its tetrahedra aren't corrected for the bands' curvature.", "The crystal's relaxation moved far from the starting structure.", "Started from a learned potential's guess instead, DFT relaxes the crystal into another form, which isn't clearly lower.", "No lower state came from starting with parallel or opposed spins."]}, "run_times": {"relaxation_and_ground_state": ["The learned potential PET-MAD, first guess at the structure, which DFT may not use (19 atoms): 17 s on 4 vCPUs (AMD EPYC).", "r²SCAN single point, 24 runs: from 10 s (19 atoms, 64 k-points, light settings) to 47 s (19 atoms, 175 k-points) on 16 vCPUs (Intel Xeon), summing to 11 min.", "r²SCAN single point (19 atoms, 24 k-points, spin-polarised): 54 s on 4 vCPUs (Intel Xeon).", "r²SCAN relaxation, 9 runs (19 atoms): from 24 s (75 k-points, 2 steps) to 86 s (75 k-points, 8 steps) on 16 vCPUs, summing to 8.0 min.", "r²SCAN single point with band energies (19 atoms, 120 k-points, bands at 142 k-points): 54 s on 16 vCPUs (Intel Xeon).", "r²SCAN single point with density of states (19 atoms, 48 k-points, 384-point k-mesh for the density of states): 25 s on 16 vCPUs (Intel Xeon).", "r²SCAN+SOC single point with density of states (19 atoms, 48 k-points, 384-point k-mesh for the density of states): 1.7 min on 16 vCPUs (Intel Xeon).", "Together these used 6.0 vCPU-hours."]}}